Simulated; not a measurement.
{"formula": "Na3SbS4", "space_group": "P-42_1c", "property": "relaxed structure and ground state", "method": {"name": "revPBE", "program": "dft", "in_general": "The crystal is relaxed with density functional theory in a plane-wave PAW code, using revPBE, a GGA functional, with spin. DFT starts from a learned potential's guess (PET-MAD or PET-OMat) where that lies near the starting structure, and from the starting structure too where the guess goes far. A few collinear magnetic orders are tried wherever a moment survives, and the relaxation keeps the starting symmetry unless such an order lowers it. All this is at 0 K, for perfectly ordered crystals, without zero-point energy, spin–orbit coupling, a Hubbard U or long-range dispersion forces."}, "structure": {"cell": {"a": 7.378, "c": 7.571}, "sites": [["Na", "2a", 0, 0, 0], ["Na", "4d", 0, 0.5, 0.0955], ["Sb", "2b", 0, 0, 0.5], ["S", "8e", 0.1672, 0.2046, 0.3218]], "relaxed_in": "revPBE", "starting_structure": "a measured one from the Crystallography Open Database", "before_relaxation": {"space_group": "P-42_1c", "cell": {"a": 7.165, "c": 7.29}, "sites": [["Na", "2a", 0, 0, 0], ["Na", "4d", 0, 0.5, 0.0601], ["Sb", "2b", 0, 0, 0.5], ["S", "8e", 0.1724, 0.2056, 0.3171]]}}, "values": {"volume_Å3_per_atom": 25.75, "density_g_per_cm3": 2.57, "formation_energy_eV_per_atom": -0.745, "band_gap_eV": 1.99, "least_direct_gap_eV": 1.99, "magnetic_order": "none"}, "measured": ["Measured at an unlisted temperature: a = 7.165 Å and c = 7.290 Å (Gamo et al., ACS Applied Energy Materials, 2021; COD 4518779). The relaxed volume is 10.1% larger. In the measured cell, the relaxed fractional coordinates put every atom within 0.26 Å of its measured place."], "notes_on_the_results": {"notes": ["Relaxed Na₃SbS₄: space group P-42_1c, 16 atoms in the primitive cell, 25.75 Å³ per atom, 2.57 g/cm³", "Neighbours: Na1 has 8 S (4 at 3.12 and 4 at 3.55 Å) [NaS₈ triangular dodecahedron]. Na2 has 6 S (2 at 2.95, 2 at 3.03 and 2 at 3.25 Å). Sb has 4 S at 2.37 Å [SbS₄ tetrahedron]. S has 1 Sb at 2.37 Å and 5 Na at 2.95 to 3.55 Å. The shortest Na–Na distance is 3.76 Å and Na–Sb 3.76 Å.", "Formation energy: −0.745 eV per atom, from bcc Na (space group Im-3m), rhombohedral Sb (space group R-3m) and orthorhombic S₈ (space group Fddd).", "Magnetism: no moments survive from a start with parallel spins.", "Band gap (revPBE): 1.99 eV, direct, at Γ."]}, "run_times": {"this_calculation": ["revPBE single point, 2 runs (16 atoms): 11 s (36 k-points, spin-polarised) and 12 s (5×5×5 k-mesh) on 4 vCPUs (AMD EPYC).", "revPBE relaxation (16 atoms, 36 k-points, 8 steps): 22 s on 4 vCPUs (AMD EPYC).", "revPBE single point with band energies, 2 runs (16 atoms, 3×3×3 k-mesh): 7 s (bands at 3 k-points) and 11 s (bands at 24 k-points) on 4 vCPUs (AMD EPYC).", "Together these used 4.2 vCPU-minutes."]}}